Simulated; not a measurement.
{"formula": "CaHfN2", "space_group": "R-3m", "property": "lattice thermal conductivity", "of": {"temperature_K": 300}, "method": {"name": "the phonons' Boltzmann equation with three-phonon, four-phonon and isotope scattering, and wave-like tunnelling between branches, on forces from r²SCAN", "program": "The DFT code, phono3py 4.13 and FourPhonon 1.3, with our own scripts for the force constants", "known_error": "In our test of r²SCAN near 300 K on 44 crystals that are bonded in three dimensions, it lay typically 13% above single crystals' measured values and 50% above polycrystals', and one in ten was off by a factor of 2."}, "notes": ["The crystal is taken as perfectly ordered, and any mixing of its elements on one kind of site, as in a solid solution, would usually lower the conductivity, and greatly if their masses differ widely.", "The conductivity is a mean over directions, for the perfect lattice as it is at 0 K, whether or not that survives to this temperature.", "The force constants were fitted to the forces in 108 randomly displaced supercells, with Born charges found by perturbation theory with r²SCAN.", "The strongest bonds set the cubic forces' share, which says little of a loosely held atom.", "The carriers' medians are weighted by the heat that each mode carries, and that of the free path needn't be the product of the other two. These medians follow whichever modes still carry the heat, so more scattering can raise them.", "Branches are counted from the lowest at each wavevector.", "The phonons' mesh has 3,969 wavevectors, and a listed mode's share of the heat is that of all its equivalent wavevectors together. The modes nearest Γ also stand for the longer waves that the mesh misses, so their shares, and those of the lowest frequencies, depend on the mesh.", "Tunnelling between branches is in the conductivity, and is left out of the shares of the heat and of the medians.", "The grains' walls are taken to scatter every phonon. The values by axis within one grain have the bulk crystal's tunnelling.", "Wavevectors q are in the reciprocal axes of the conventional cell.", "The values leave out spin–orbit coupling."], "structure": {"cell": {"a": 3.279, "c": 16.746}, "sites": [["Ca", "3a", 0, 0, 0], ["Hf", "3b", 0, 0, 0.5], ["N", "6c", 0, 0, 0.2376]], "relaxed_in": "r²SCAN", "starting_structure": "a calculated one from the Materials Project"}, "values": {"conductivity_W_per_m_K": 15, "conductivity_by_axis_W_per_m_K": {"a": 17, "b": 17, "c": 10}, "isotopically_pure_conductivity_W_per_m_K": 15, "conductivity_in_100_nm_grains_W_per_m_K": 9.4, "conductivity_by_axis_within_one_100_nm_grain_W_per_m_K": {"a": 12, "b": 12, "c": 4.4}, "frequency_below_which_heat_is_carried_in_100_nm_grains_cm-1": {"50%": 143, "90%": 310}, "percent_of_heat_by_the_lowest_three_branches_in_100_nm_grains": 64, "lattice_thermal_diffusivity_mm2_per_s": 5.8, "isochoric_heat_capacity_MJ_per_m3_K": 2.53, "heat_carriers": {"median_free_path_nm": 29, "median_speed_km_per_s": 3.5, "median_lifetime_ps": 8.7, "percent_of_heat_capacity_that_carries_half_the_heat": 2.0}, "frequency_below_which_heat_is_carried_cm-1": {"50%": 104, "90%": 280}, "percent_of_heat_by_frequency_cm-1": {"0 to 50": 27, "50 to 100": 21, "100 to 150": 21, "150 to 200": 10, "200 to 250": 8, "250 to 300": 6, "300 to 350": 3, "over 350": 5}, "percent_of_heat_by_branch": {"1": 9, "2": 31, "3": 36, "4": 6, "5": 7, "6": 5, "7 to 12": 6}, "modes_that_carry_the_most_heat": [{"branch": 3, "at": "q = (0, 0, 1/3)", "equivalent_wavevectors": 2, "frequency_cm-1": 45, "speed_km_per_s": 6.6, "lifetime_ps": 210, "percent_of_heat": 5.9}, {"branch": 3, "at": "q = (1/21, 0, 0)", "equivalent_wavevectors": 6, "frequency_cm-1": 38, "speed_km_per_s": 6.8, "lifetime_ps": 94, "percent_of_heat": 5.9}, {"branch": 2, "at": "q = (0, 1/21, 1/3)", "equivalent_wavevectors": 6, "frequency_cm-1": 38, "speed_km_per_s": 4.1, "lifetime_ps": 150, "percent_of_heat": 3.5}, {"branch": 2, "at": "q = (1/21, 0, 0)", "equivalent_wavevectors": 6, "frequency_cm-1": 24, "speed_km_per_s": 4.1, "lifetime_ps": 85, "percent_of_heat": 1.9}, {"branch": 3, "at": "q = (0, 1/21, 1/3)", "equivalent_wavevectors": 6, "frequency_cm-1": 56, "speed_km_per_s": 6.1, "lifetime_ps": 33, "percent_of_heat": 1.7}, {"branch": 1, "at": "q = (1/21, 0, 1/3)", "equivalent_wavevectors": 6, "frequency_cm-1": 34, "speed_km_per_s": 3.5, "lifetime_ps": 98, "percent_of_heat": 1.7}, {"branch": 2, "at": "q = (1/21, 0, 1/3)", "equivalent_wavevectors": 6, "frequency_cm-1": 37, "speed_km_per_s": 4.1, "lifetime_ps": 72, "percent_of_heat": 1.7}, {"branch": 2, "at": "q = (1/21, 1/21, 1/3)", "equivalent_wavevectors": 12, "frequency_cm-1": 49, "speed_km_per_s": 3.9, "lifetime_ps": 46, "percent_of_heat": 1.6}], "heat_capacity_weighted_anharmonic_linewidth_percent_of_frequency": 2.2, "cubic_forces_at_classical_thermal_displacements_percent_of_harmonic": 12, "four_phonon_percent_of_heat_carrying_phonons_scattering": 8, "tunnelling_percent_of_conductivity": 1}, "ground_state": {"method": "r²SCAN", "program": "dft", "energy_above_hull_meV_per_atom": 0, "magnetic_order": "none"}, "notes_on_the_results": {"notes": ["The conductivity would be 9% higher without four-phonon scattering, and 2% lower in the relaxation-time approximation.", "Our own correction for the longest sound waves, which phono3py's mesh samples poorly, gives 11% of the conductivity.", "By the fitted force constants, the lowest optical mode at Γ is 130 cm⁻¹, moving the atoms mostly perpendicular to c, with 49% of its kinetic energy on Ca, 27% on Hf and 23% on N; and the lowest mode of the waves that double the cell, at q = (0, 0, 3/2), is 62 cm⁻¹, moving the atoms mostly perpendicular to c, with 98% of its kinetic energy on Hf.", "A separate calculation of its harmonic spectrum, by frozen waves, found no imaginary mode at its own wavevectors.", "The remaining notes are on the crystal's structure and ground state.", "At its size, the gap in r²SCAN is typically 20 to 40% too narrow, by our tests, and can be under half the real one."]}, "run_times": {"this_property": ["Drawing of randomly displaced supercells: 1 s on 4 vCPUs (Intel Xeon).", "r²SCAN single point, 108 runs: from 10 s (16 atoms, 3×3×3 k-mesh) to 37 s (32 atoms, 18 k-points) on 4 vCPUs, summing to 39 min.", "r²SCAN single point, 4 runs (32 atoms): from 16 s (32 k-points) to 23 s (36 k-points) on 16 vCPUs (AMD EPYC), summing to 81 s.", "r²SCAN DFPT permittivity and Born charges with their ground state (4 atoms, 256 k-points, 864-point k-mesh for the density and further k-points of its own for the field's response): 62 s on 4 vCPUs (AMD EPYC).", "phono3py and FourPhonon, phonon Boltzmann transport with three-phonon scattering and randomly sampled four-phonon processes, after a fit of force constants to given forces (4 atoms, 3,969 three-phonon q-points): 3.2 min on 16 vCPUs (Intel Xeon).", "Together these used 3.9 vCPU-hours."]}}